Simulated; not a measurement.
{"formula": "Pb2ReO5", "space_group": "P2/c", "property": "effective masses", "method": {"name": "r²SCAN without spin–orbit coupling or phonons, as the bare bands' conductivity masses, averaged over each edge's carriers at 300 K", "program": "The DFT code and BoltzTraP2 26.3.1", "known_error": "We have no test on magnets, whose masses depend strongly on the functional."}, "notes": ["A carrier's mass is the harmonic mean over directions.", "The distance to the next band is the least at one k-point, among the states within 0.1 eV of the edge.", "The moments are held in their order, which a real crystal may have lost at 300 K. Another order, even of nearly the same energy, can halve or double a heavy mass.", "The remaining notes are on the crystal's structure and ground state.", "The ground state's band edges weren't searched for again with spin–orbit coupling, so its gap with that may be too wide. The ground state's two gaps alone don't show whether spin–orbit coupling has inverted the bands.", "The magnetic orders were compared without spin–orbit coupling, which is strong on Re, and can change which is lowest.", "r²SCAN can choose the wrong magnetic order, or give one to a crystal that really has none."], "caution": "Some of these results are doubtful; see the notes after them.", "structure": {"cell": {"a": 7.43, "b": 5.735, "c": 10.798, "beta": 90.99}, "sites": [["Pb", "4g", 0.0833, 0.2492, 0.0863], ["Pb", "4g", 0.4017, 0.2488, 0.4223], ["Re", "4g", 0.2507, 0.2653, 0.748], ["O", "2e", 0, 0.8244, 0.25], ["O", "2f", 0.5, 0.6126, 0.25], ["O", "4g", 0.1852, 0.4263, 0.2943], ["O", "4g", 0.2055, 0.3937, 0.5716], ["O", "4g", 0.2836, 0.1465, 0.9091], ["O", "4g", 0.3236, 0.0057, 0.6692]], "relaxed_in": "r²SCAN", "starting_structure": "a calculated one from the Open Quantum Materials Database"}, "values": {"electron_mass_mₑ": 2.4, "electron_masses_by_direction_mₑ": {"along a": 1.1, "normal to the ab plane": 5.7, "along b": 7.5}, "electron_density_of_states_mass_mₑ": 5.2, "effective_density_of_conduction_states_at_300_K_per_cm3": 3e+20, "distance_to_the_next_conduction_band_of_its_spin_eV": 0.0, "hole_mass_mₑ": 1.9, "hole_masses_by_direction_mₑ": {"at 2° from a": 0.98, "at 2° from the normal to the ab plane": 2.5, "along b": 8.1}, "hole_density_of_states_mass_mₑ": 3.1, "effective_density_of_valence_states_at_300_K_per_cm3": 1.3e+20, "distance_to_the_next_valence_band_of_its_spin_eV": 0.0}, "ground_state": {"method": "r²SCAN", "program": "dft", "energy_above_hull_meV_per_atom": 30, "magnetic_order": "antiferromagnetic"}, "notes_on_the_results": {"notes": ["Spin–orbit coupling, which is left out, takes much of r²SCAN's gap, so the real masses may be far from these, and even several times lighter.", "The gap of these bands, 0.24 eV, is well under HSE06's, 1.19, but HSE06 can overstate the gaps of such compounds, so either may be the nearer.", "The real crystal may be a metal, without these band edges.", "The magnetic cell is twice as large as the crystal's primitive cell. That folds the bands, so the next band can be the same one, brought from another wavevector.", "The remaining notes are on the crystal's structure and ground state.", "The crystal's relaxation began in space group C2/c with 16 atoms in the primitive cell, and didn't keep that symmetry.", "Without a U, the gap in r²SCAN of a compound with moments on an open d shell can be several times too narrow."]}, "run_times": {"this_property": ["r²SCAN single point with band energies, 9 runs (64 atoms, 120 k-points, spin-polarised): from 63 s (bands at 1 k-point) to 7.0 min (bands at 262 k-points) on 16 vCPUs, summing to 36 min.", "BoltzTraP2, band interpolation and Boltzmann transport (64 atoms, 26 bands, 496 irreducible k-points): 10 s on 4 vCPUs (AMD EPYC).", "Together these used 9.7 vCPU-hours."]}}